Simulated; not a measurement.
{"formula": "TbCuB5O10", "space_group": "Ibam", "property": "Bader charges", "method": {"name": "r²SCAN+U (U = 3 eV on Cu), with Bader's analysis of the density", "program": "our DFT code", "known_error": "In our tests on ten compounds of lanthanides with 4f in the core, our DFT code's charge on the lanthanide was 0.03 to 0.08 e higher than VASP's, and no other element's differed by more."}, "notes": ["Sites are numbered by element in the order of the structure's list, and are given only where an element's atoms differ by 0.05 e or more.", "A Bader charge is not an oxidation state: in a salt it's usually smaller, and in an alloy it also counts how the atoms share the space.", "Our own script averages the atoms' charges, and gives any maximum of the density on a bond between two like atoms of a non-metal or metalloid to those atoms.", "The remaining notes are on the crystal's structure and ground state.", "A measured crystal that otherwise matches it is reported with a distortion to a lower symmetry, which the calculated one lacks.", "Tb is calculated as trivalent, with its 4f electrons held in the core, so their moment and levels are left out. Its PAW file is pslibrary's, regenerated with an added f projector that was set by agreement with VASP.", "Tb's filled 4f level can really lie above the anions' bands, and narrow the gap greatly.", "In our tests on ten oxides and oxychlorides of divalent Cu, the gap in r²SCAN with a U missed measured ones by 0.4 eV on average, and was from 1.0 too narrow to 0.4 too wide.", "r²SCAN+U can choose the wrong magnetic order, or give one to a crystal that really has none."], "caution": "The crystal's structure or ground state is in some doubt; see the notes after the results.", "structure": {"cell": {"a": 6.253, "b": 8.468, "c": 12.719}, "sites": [["Tb", "4a", 0, 0, 0.25], ["Cu", "4c", 0, 0, 0], ["B", "4b", 0.5, 0, 0.25], ["B", "16k", 0.1163, 0.3105, 0.0979], ["O", "8j", 0.1508, 0.3785, 0], ["O", "16k", 0.0609, 0.1584, 0.1094], ["O", "16k", 0.1485, 0.4059, 0.1856]], "relaxed_in": "r²SCAN+U (U = 3 eV on Cu)", "starting_structure": "a measured one from the Crystallography Open Database"}, "values": {"mean_charges_e": {"Tb": 2.32, "Cu": 1.29, "B": 2.44, "O": -1.58}, "charges_of_unlike_sites_e": {"O1": -1.63, "O2": -1.5, "O3": -1.63}, "mean_basin_volumes_Å3": {"Tb": 13.3, "Cu": 9.3, "B": 1.5, "O": 13.9}}, "ground_state": {"method": "r²SCAN+U", "program": "our DFT code", "energy_above_hull_meV_per_atom": 27, "magnetic_order_without_4f_moments": "ferromagnetic", "kind_of_order_is_decided_in_this_method": false}, "notes_on_the_results": {"notes": ["The remaining notes are on the crystal's structure and ground state.", "The crystal's relaxation began in space group Iba2 with 34 atoms in the primitive cell, and ended within 0.03 Å of the higher symmetry of space group Ibam.", "The magnetic order is undecided, since the lowest states are too close to rank with confidence."]}, "run_times": {"this_property": ["Our DFT code, r²SCAN+U single point with Bader charges (34 atoms, 135 k-points, spin-polarised): 61 s on 16 vCPUs (AMD EPYC)."]}}